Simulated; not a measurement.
{"formula": "Zn2Si2SbAs3", "space_group": "C2", "property": "Seebeck coefficient against doping and temperature", "of": {"carriers": "holes"}, "method": {"name": "Boltzmann equation at a constant relaxation time, on HSE06's bands with spin–orbit coupling, as our own script fitted them to its levels and r²SCAN's", "program": "The DFT code and BoltzTraP2 26.3.1", "known_error": "In our tests on 16 doped crystals with gaps under 1 eV in r²SCAN, it missed 66 measured coefficients by 20 μV/K in the median, and nine in ten by under 70."}, "notes": ["BoltzTraP2 interpolated the bands from 493 k-points that symmetry leaves distinct, and misses further points near the edges by about 2 meV.", "Each mass is that of one parabolic band with as many holes and the same conductivity or Seebeck coefficient.", "The values without an axis are for grains of all orientations side by side. In so low a symmetry the axes are the conductivity's principal ones, which are found anew at each doping and temperature.", "While one sign of carrier conducts, the coefficient depends on how the relaxation time changes with energy, and not on its length. The second set of values has scattering in proportion to the density of states, which in doped crystals missed measurements by more, nearly always falling short, and sometimes had the wrong sign.", "Doping only moves the Fermi level in the static crystal's bands, which is crude at 10²¹ per cm³. Phonon drag and polarons are left out, and whether the crystal can be so doped or so heated isn't calculated."], "caution": "The crystal's structure or ground state is in some doubt; see the notes after the results.", "values": {"net_doping_per_cm3": [1e+18, 1e+19, 1e+20, 1e+21], "seebeck_coefficient_microvolt_per_K": {"300 K": [389, 218, 98, 39], "600 K": [535, 342, 177, 77], "900 K": [618, 422, 240, 110]}, "seebeck_coefficient_with_scattering_by_density_of_states_microvolt_per_K": {"300 K": [270, 111, 42, 9], "600 K": [411, 224, 87, 19], "900 K": [494, 301, 134, 34]}, "seebeck_coefficient_by_axis_microvolt_per_K": {"best conducting": {"300 K": [365, 198, 94, 40], "600 K": [519, 328, 175, 79], "900 K": [611, 417, 245, 114]}, "second": {"300 K": [404, 228, 95, 38], "600 K": [538, 344, 174, 76], "900 K": [617, 420, 238, 110]}, "third": {"300 K": [412, 237, 104, 37], "600 K": [552, 358, 182, 74], "900 K": [626, 429, 238, 107]}}, "conductivity_over_relaxation_time_1e18_per_ohm_m_s": {"300 K": [0.079, 0.73, 6.5, 49], "600 K": [0.066, 0.65, 6.1, 48], "900 K": [0.059, 0.59, 5.6, 47]}, "conductivity_over_relaxation_time_by_axis_1e18_per_ohm_m_s": {"best conducting": {"300 K": [0.1, 0.9, 6.8, 56], "600 K": [0.074, 0.72, 6.4, 55], "900 K": [0.063, 0.62, 5.9, 52]}, "second": {"300 K": [0.072, 0.7, 6.5, 47], "600 K": [0.065, 0.64, 6.0, 46], "900 K": [0.058, 0.58, 5.5, 45]}, "third": {"300 K": [0.061, 0.6, 6.1, 45], "600 K": [0.06, 0.6, 5.9, 44], "900 K": [0.057, 0.57, 5.5, 42]}}, "undoped_seebeck_coefficient_microvolt_per_K": {"900 K": -202}, "undoped_seebeck_coefficient_with_scattering_by_density_of_states_microvolt_per_K": {"900 K": -507}, "undoped_seebeck_coefficient_by_axis_microvolt_per_K": {"best conducting": {"900 K": -254}, "second": {"900 K": -260}, "third": {"900 K": -74}}, "undoped_conductivity_over_relaxation_time_1e18_per_ohm_m_s": {"900 K": 0.0014}, "undoped_conductivity_over_relaxation_time_by_axis_1e18_per_ohm_m_s": {"best conducting": {"900 K": 0.0015}, "second": {"900 K": 0.0015}, "third": {"900 K": 0.0013}}, "undoped_carriers_of_each_sign_per_cm3": {"900 K": 9300000000000000.0}, "fermi_level_below_the_valence_band_top_eV": {"300 K": [-0.04, 0.03, 0.14, 0.39], "600 K": [-0.16, -0.04, 0.11, 0.38], "900 K": [-0.32, -0.14, 0.06, 0.36]}, "conductivity_mass_in_electron_masses": {"300 K": [0.36, 0.38, 0.44, 0.57], "600 K": [0.43, 0.43, 0.46, 0.58], "900 K": [0.48, 0.48, 0.5, 0.61]}, "seebeck_mass_in_electron_masses": {"300 K": [0.44, 0.52, 0.75, 1.3], "600 K": [0.69, 0.71, 0.84, 1.3], "900 K": [0.88, 0.89, 0.97, 1.4]}, "highest_power_factor_over_relaxation_time_1e10_W_per_m_K2_s": {"300 K": 7.3, "600 K": 28, "900 K": 57}, "doping_at_that_power_factor_per_cm3": {"300 K": 1e+21, "600 K": 1e+21, "900 K": 1e+21}, "seebeck_coefficient_at_that_power_factor_microvolt_per_K": {"300 K": 39, "600 K": 77, "900 K": 110}, "with_a_coefficient_of_at_least_100_microvolt_per_K": {"highest_power_factor_over_relaxation_time_1e10_W_per_m_K2_s": {"300 K": 6.1, "600 K": 25}, "doping_at_that_power_factor_per_cm3": {"300 K": 9e+19, "600 K": 5e+20}, "seebeck_coefficient_at_that_power_factor_microvolt_per_K": {"300 K": 101, "600 K": 101}}, "gap_of_these_bands_eV": 1.29}, "structure": {"cell": {"a": 12.498, "b": 5.71, "c": 5.738, "beta": 116.67}, "sites": [["Zn", "4c", 0.1306, 0, 0.8673], ["Si", "4c", 0.1291, 0.5255, 0.3906], ["Sb", "2a", 0, 0.2702, 0], ["As", "2b", 0, 0.755, 0.5], ["As", "4c", 0.2499, 0.2658, 0.7359]], "relaxed_in": "r²SCAN", "starting_structure": "a calculated one, made by putting other elements into a structure from the Materials Project or the Crystallography Open Database and relaxing it with the learned potential PET-OMat"}, "ground_state": {"method": "r²SCAN", "program": "dft", "energy_above_hull_meV_per_atom": 32, "magnetic_order": "none"}, "notes_on_the_results": {"notes": ["The bands are r²SCAN's, corrected by a fit to HSE06's own levels at 43 k-points. Near the edges the fit misses a point that is left out of it by about 3 meV, on average.", "The bands have a gap of 1.29 eV, against a gap of 0.94 eV in r²SCAN with spin–orbit coupling.", "Within 0.3 eV of their top, the valence bands have maxima at Γ (one valley) and at Γ (one valley, 0.07 eV lower).", "The undoped values hang on the gap, and the coefficient above all on the assumption that electrons and holes have the same relaxation time. At 900 K they hold only for a perfect crystal, since a real one's defects can outnumber so few carriers. At 300 and 600 K the gap is too wide for the sums to give them.", "The highest power factor is sought among the dopings of 10¹⁷ to 10²¹ per cm³ that give the coefficient the carriers' own sign, and leave the Fermi level within 0.5 eV of the gap. At 300, 600 and 900 K it is still rising at one of those limits. At 300 and 600 K its coefficient is under 100 μV/K in size, so the carriers' own conduction of heat would leave a poor thermoelectric.", "The remaining notes are on the crystal's structure and ground state.", "Without spin–orbit coupling, a narrow gap in r²SCAN of a compound of Sb, Te, Hg or Tl can be too wide as well as too narrow."]}, "run_times": {"this_property": ["r²SCAN+SOC single point with band energies, 9 runs (8 atoms, 48 k-points): from 7 s (bands at 8 k-points) to 47 s (bands at 118 k-points) on 16 vCPUs (AMD EPYC), summing to 3.6 min.", "r²SCAN+SOC single point with band energies (8 atoms, 48 k-points, bands at 4 k-points): 22 s on 4 vCPUs (AMD EPYC).", "Gaussian-process model of a hybrid's correction to the bands, 3 runs: 2 s each on 4 vCPUs (AMD EPYC), summing to 6 s.", "HSE06+SOC single point with band energies, 2 runs (8 atoms, 3×3×3 k-mesh, light settings): 1.9 min (bands at 15 k-points) and 3.3 min (bands at 18 k-points) on 16 vCPUs (AMD EPYC).", "BoltzTraP2, band interpolation and Boltzmann transport (8 atoms, 16 bands, 493 irreducible k-points): 25 s on 4 vCPUs (AMD EPYC).", "BoltzTraP2, band interpolation and search for valleys (8 atoms, 16 bands, 493 irreducible k-points): 18 s on 4 vCPUs (AMD EPYC).", "Together these used 2.4 vCPU-hours."]}}